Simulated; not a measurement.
{"formula": "MgScAlO4", "space_group": "Imma", "property": "refractive index and optical absorption", "method": {"name": "r²SCAN by independent particles, moved to HSE06's gap, without excitons, local fields, phonons or spin–orbit coupling", "program": "dft", "known_error": "In our tests on 54 crystals with direct gaps over 1.2 eV, it missed the refractive index measured below the gap by 3% on average, while Abbe numbers were about a quarter too high, and absorption near the edge was often only half the measured."}, "notes": ["The remaining notes are on the crystal's structure and ground state.", "The gap in r²SCAN is typically 20 to 30% too narrow, by our tests."], "caution": "The crystal's structure or ground state is in some doubt; see the notes after the results.", "structure": {"cell": {"a": 5.868, "b": 5.998, "c": 8.345}, "sites": [["Mg", "4c", 0.25, 0.25, 0.25], ["Sc", "4a", 0, 0, 0], ["Al", "4e", 0, 0.25, 0.6284], ["O", "8h", 0, 0, 0.7498], ["O", "8i", 0.2498, 0.25, 1.0001]], "relaxed_in": "r²SCAN", "starting_structure": "a calculated one from the Alexandria database"}, "values": {"refractive_index_at_long_wavelengths": 1.8, "electronic_permittivity": 3.22, "refractive_index_at_589_nm": 1.82, "refractive_index_at_589_nm_by_polarisation": {"along a": 1.8, "along b": 1.82, "along c": 1.83}, "birefringence_at_long_wavelengths": 0.028, "birefringence_at_589_nm": 0.03, "abbe_number": 53, "onset_of_direct_absorption_at_1_per_μm_eV": 6.16, "onset_above_band_gap_eV": 0.59, "onset_of_direct_absorption_at_10_per_μm_eV": 6.82, "direct_absorption_at_589_nm_per_μm": 0, "efficiency_of_an_ideal_solar_cell_0.5_μm_thick_by_direct_absorption_percent": 0.0}, "measured": ["Measured on ScAlMgO4 (YbFe2O4 type, R-3m): refractive index 1.7726 (single crystal, at 589 nm, along c, variable angle spectroscopic ellipsometry).", "Measured on ScAlMgO4 (YbFe2O4 type, R-3m): refractive index 1.8409 (single crystal, at 589 nm, in the basal plane, variable angle spectroscopic ellipsometry).", "Measured on MgScAlO4 (R-3m): refractive index 1.8148 (at 1690 nm, in the basal plane, Mueller-matrix ellipsometry).", "Measured on MgScAlO4 (R-3m): refractive index 1.7489 (at 1690 nm, along c, Mueller-matrix ellipsometry)."], "ground_state": {"method": "r²SCAN", "program": "dft", "energy_above_hull_meV_per_atom": 78, "magnetic_order": "none"}, "notes_on_the_results": {"notes": ["Every transition is moved up by 1.25 eV, which makes the least direct gap 5.58 eV, as in HSE06. That is also its band gap.", "The transition across r²SCAN's least direct gap, at Γ, is weak: its Kane energy 2|p|²/m is 0.30 eV, as a mean over polarisations (0.91 along a, 0.00 along b and 0.00 along c). The first transition at that point whose mean Kane energy is 1 eV or more lies 1.75 eV higher.", "Direct absorption that is under 1 per μm, but can still matter in a thick piece, begins at the least direct gap of 5.58 eV.", "Some polarisation reaches 1 per μm at 5.63 eV, and at 6.80 eV all of them do, a spread of 1.17 eV. By axis, it is first reached at 5.63 eV along a, 6.20 eV along b and 6.80 eV along c. In between, the strongest absorption falls back to 1.7 per μm, at 6.24 eV.", "Up to 13 eV, the mean ε₂, smoothed by 0.1 eV, has peaks of 3.6 at 7.8 eV, 4.0 at 9.4 eV and 5.0 at 10.4 eV.", "The onsets share the error of HSE06's gap. In our tests on crystals other than halides to which it gave 4 to 6 eV, HSE06 missed 14 measured band gaps by 0.4 eV on average, nearly always too narrow, and 28 edges of absorption by as much, either way.", "The remaining notes are on the crystal's structure and ground state.", "Another structure of this formula, one from the Materials Project in space group R3m, lies 24 meV per atom below the crystal."]}, "run_times": {"this_property": ["HSE06 single point with band energies (14 atoms, 48 k-points, bands at 2 k-points): 8 s on 16 vCPUs (AMD EPYC).", "r²SCAN single point with independent-particle optics (14 atoms, 5×5×5 k-mesh, 94 bands, k·p interpolation between the k-points): 39 s on 4 vCPUs (AMD EPYC).", "r²SCAN single point with independent-particle optics (14 atoms, 5×5×5 k-mesh, 1 k-point for the optics, 33 empty bands): 10 s on 4 vCPUs (AMD EPYC).", "Together these used 5.4 vCPU-minutes."]}}